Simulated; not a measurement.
{"formula": "Y3Pd3Al8", "space_group": "Immm", "property": "Bader charges", "method": {"name": "r²SCAN, with Bader's analysis of the density", "program": "our DFT code", "known_error": "In our tests on over 100 crystals, our DFT code's and VASP's mean charges of an element differed by 0.01 e in the median, and by about 0.3 e at most, in perchlorates, where our DFT code's match a calculation with all the electrons."}, "notes": ["Sites are numbered by element in the order of the structure's list, and are given only where an element's atoms differ by 0.05 e or more.", "A Bader charge is not an oxidation state: in a salt it's usually smaller, and in an alloy it also counts how the atoms share the space.", "Our own script averages the atoms' charges, and gives any maximum of the density on a bond between two like atoms of a non-metal or metalloid to those atoms.", "Electrons between the atoms, as in an electride, count as an atom's unless the density has a maximum there."], "structure": {"cell": {"a": 4.305, "b": 9.914, "c": 12.22}, "sites": [["Y", "2a", 0, 0, 0], ["Y", "4i", 0, 0, 0.3123], ["Pd", "2d", 0.5, 0, 0.5], ["Pd", "4h", 0, 0.2106, 0.5], ["Al", "8l", 0, 0.2839, 0.1211], ["Al", "8l", 0, 0.3663, 0.3366]], "relaxed_in": "r²SCAN", "starting_structure": "a calculated one from the Alexandria database"}, "values": {"mean_charges_e": {"Y": 1.61, "Pd": -2.3, "Al": 0.26}, "charges_of_unlike_sites_e": {"Y1": 1.54, "Y2": 1.65, "Pd1": -1.5, "Pd2": -2.7, "Al1": 0.6, "Al2": -0.08}, "mean_basin_volumes_Å3": {"Y": 16.1, "Pd": 26.8, "Al": 16.5}}, "ground_state": {"method": "r²SCAN", "program": "our DFT code", "energy_above_hull_meV_per_atom": 52, "magnetic_order": "none"}, "run_times": {"this_property": ["Our DFT code, r²SCAN single point with Bader charges (14 atoms, 375 k-points): 41 s on 16 vCPUs (Intel Xeon)."]}}